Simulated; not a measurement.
{"formula": "NiTi4S8", "space_group": "C2/m", "property": "a calculation that gave no result", "of": {"calculation": "the vibrations' shifts with pressure"}, "method": {"name": "the vibrations' shifts with pressure, for the crystal as relaxed in r²SCAN", "program": "dft"}, "notes": ["The remaining notes are on the crystal's structure and ground state.", "Without a U, r²SCAN can turn an insulating sulfide or selenide with moments into a metal, as r²SCAN did GaV₄S₈ in our tests, though most such metals had no gap in HSE06 either.", "r²SCAN can give a metal moments that are too large, or that the real one lacks, and can choose the wrong order."], "structure": {"cell": {"a": 11.407, "b": 6.83, "c": 8.161, "beta": 133.81}, "sites": [["Ni", "2a", 0, 0, 0], ["Ti", "4h", 0, 0.2586, 0.5], ["Ti", "4i", 0.2599, 0, 0.0029], ["S", "4i", 0.0334, 0, 0.3257], ["S", "4i", 0.4551, 0, 0.6643], ["S", "8j", 0.2067, 0.2446, 0.1669]], "relaxed_in": "r²SCAN", "starting_structure": "a calculated one from the Materials Project"}, "ground_state": {"method": "r²SCAN", "program": "dft", "energy_above_hull_meV_per_atom": 0, "magnetic_order": "antiferromagnetic"}, "notes_on_the_results": {"notes": ["The force constants of the relaxed, squeezed and stretched cells couldn't all be had. The electrons settled in another magnetic state."]}, "run_times": {"this_calculation": ["r²SCAN relaxation in a fixed cell, 7 runs (26 atoms, 180 k-points, spin-polarised): from 61 s (2 steps) to 2.6 min (5 steps) on 16 vCPUs (AMD EPYC), summing to 13 min.", "r²SCAN finite-difference Γ-point phonons with their ground state (26 atoms, 180 k-points, spin-polarised): 2.9 h on 16 vCPUs (Intel Xeon).", "Together these used 51 vCPU-hours."]}}